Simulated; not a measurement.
{"formula": "Cs2ZnCrS4", "space_group": "Fddd", "property": "altermagnetism and spin splitting", "method": {"name": "r²SCAN+rVV10", "program": "dft", "known_error": "Its classing of a given order agreed with a second analysis for all 137 antiferromagnets in our tests, so it is as sure as the calculated order and structure."}, "notes": ["These values belong to the calculated collinear order, which may well not be the real one, and another order would have others.", "The remaining notes are on the crystal's structure and ground state.", "Without a U, the gap in r²SCAN+rVV10 of a compound with moments on an open d shell can be several times too narrow.", "r²SCAN+rVV10 can choose the wrong magnetic order, or give one to a crystal that really has none."], "values": {"is_altermagnet": false, "largest_spin_moment_within_a_sphere_μB": 1.82}, "structure": {"origin_choice": 2, "cell": {"a": 5.703, "b": 13.587, "c": 24.264}, "sites": [["Cs", "16g", 0.125, 0.125, 0.3011], ["Zn", "8a", 0.125, 0.125, 0.125], ["Cr", "8b", 0.125, 0.125, 0.625], ["S", "32h", 0.1072, 0.2834, 0.8244]], "relaxed_in": "r²SCAN+rVV10", "starting_structure": "a calculated one from the Alexandria database"}, "ground_state": {"method": "r²SCAN+rVV10", "program": "dft", "energy_above_hull_meV_per_atom": 38, "magnetic_order": "antiferromagnetic"}, "notes_on_the_results": {"notes": ["In the calculated order, spins are opposed in all of the Cr–Cr pairs at 5.70 Å and in 1/4 at 7.10 Å. The real crystal's pattern can be another.", "It isn't an altermagnet, since a translation takes one spin's atoms to the other's, which makes the two spins' bands the same at every k-point. None of the orders that were searched is one."]}}